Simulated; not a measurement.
{"material": "amorphous SiO₂/largely crystalline HfO₂ with an oxide layer of Pb", "family": "dipole layers between amorphous silica and largely crystalline hafnia", "design": {"dopant": "Pb", "codopant": null, "share": 50}, "added_cations_1e14_per_cm2": {"Pb": 7.26}, "method": "Learned potentials made this structure. NEP89 quenched the two films, and PET-MAD relaxed them, and then, with every mass set to 25 u, melted the middle of the stack at 5000 K, held it at 3200 K for 4.5 ps, cooled it to 1400 K in 9 ps and then to 100 K, and relaxed it. r²SCAN at 500 eV (PAW, Γ point, dipole correction) then relaxed it for up to 12 steps, towards 0.12 eV/Å. Atoms tagged 0 stayed where the potentials put them, and those tagged 2 moved as one body. The undoped stacks' and crystalline oxides' values were calculated beforehand in the DFT code, with the same PAW files. A threshold shift is the vacuum step of a blank, which is the same stack with a layer of HfO₂, less this stack's.", "check_against_measurements": "This method missed its check: for six elements, differences between mean shifts were 0.32 V off, where 0.25 was allowed and predicting no change gives 0.44. That supports a large change's direction, and not its size. The other quantities are unchecked. No measured shift was compared for Pb.", "limits": "There is no silicon channel, gate metal or fixed charge, and the layer was put at the interface by hand. The potentials have no explicit long-range electrostatics. PET-MAD's energies favour large dipoles more than r²SCAN's do, so it probably exaggerates differences between layers. The slab's free faces can set its gap. The melt's height is fixed by an assumed volume for each oxide, which the added thickness mostly repeats.", "note": "This is one small glass. Its step scatters from glass to glass by 0.6 to 1.2 V, depending on the layer, so only the mean of many is a prediction. A state's shares are as the DFT code divides it among the atoms, and another division would give other shares.", "zero_of_the_shifts": "The blank only adds HfO₂ to HfO₂, which should shift nothing, yet its vacuum step lies 0.26 ± 0.05 V from that of the stack with no layer, for an unknown cause. So the zero of these shifts is unsure by about that much, and those from the blank were mostly more negative than the measured ones.", "threshold_shift_of_all_cells_V": {"mean": -0.876, "standard_error": 0.071, "cells": 128, "mean_from_the_stack_with_no_layer": -0.611}, "r2SCAN": {"vacuum_step_hafnia_less_silica_eV": -1.859, "slab_gap_eV": 2.807, "highest_filled_state_shares": {"O": 0.95, "Si": 0.05, "Hf": 0.0, "Pb": 0.0}, "lowest_empty_state_shares": {"O": 0.41, "Si": 0.01, "Hf": 0.08, "Pb": 0.51}, "threshold_shift_V": 0.477, "largest_force_left_eV_per_angstrom": 0.07, "dopants": {"Pb": {"effective_coordination_number": 3.45, "oxygen_bond_angstrom": 2.336, "share_of_its_oxygens_on_Si": 0.23, "share_of_its_oxygens_on_Hf": 0.77}}, "Si_O_Si_bridges": 47, "oxygens_on_one_Si": 3, "O_O_bonds": 0}, "structure_from_the_learned_potentials": {"cell_angstrom": [10.5, 10.5, 30.0], "elements": "O O O O O O O O Si O Si O O O Si O Si O O Si O Si O O Si Si Si O O O Si O O O Si O Si O O O Si O O O O O O O O Si Si Si Si O Si O O O O Si O O Si O Si O Si O O O Si Si Hf O O Hf Hf O O O O Hf O O O O O Hf O Hf O O O O Hf O O Hf O Hf O Hf O O O O O O Hf O O O O Hf Hf Hf O Hf O O Hf O O O Hf O Hf O O O Hf Hf O O Hf O Hf O O O Hf O Hf O Pb Pb O O Pb Pb O O O Pb O Pb O Pb O Pb", "tags": "0010101011011011001010000001111001010101011010001010001011110011101010112121222212122121111211212112121222112222121121221121221221221121111212111111111111111111", "positions_angstrom": [[5.346, 7.885, 5.656], [6.791, 5.822, 6.057], [6.979, 0.109, 10.82], [0.037, 2.566, 6.872], [9.158, 5.365, 12.998], [3.437, 4.273, 8.291], [0.257, 3.62, 12.162], [1.665, 0.792, 5.904], [4.039, 8.833, 11.539], [4.79, 4.475, 11.336], [1.586, 2.216, 6.666], [7.078, 4.884, 9.922], [0.421, 8.965, 11.326], [2.336, 8.826, 7.402], [7.629, 10.03, 9.398], [1.633, 3.353, 9.999], [7.77, 0.373, 6.505], [4.191, 5.452, 6.033], [5.26, 6.918, 10.34], [1.474, 7.513, 7.879], [5.205, 2.209, 12.528], [8.383, 5.905, 6.326], [7.542, 0.557, 8.1], [5.347, 9.317, 7.853], [9.937, 8.491, 6.116], [5.214, 8.133, 8.967], [2.143, 9.734, 6.041], [2.714, 2.76, 12.226], [4.024, 10.354, 12.164], [5.089, 8.161, 12.61], [10.139, 10.36, 11.128], [5.153, 6.782, 8.052], [8.458, 3.424, 8.192], [4.268, 0.734, 14.59], [2.932, 2.97, 9.106], [4.202, 9.009, 9.958], [5.375, 6.476, 6.455], [7.652, 8.452, 12.462], [8.534, 5.994, 7.951], [2.695, 8.004, 11.858], [9.028, 3.075, 6.694], [6.498, 0.13, 13.352], [9.619, 4.945, 10.228], [8.937, 9.77, 6.206], [0.745, 6.309, 11.711], [9.098, 7.178, 5.58], [3.725, 9.862, 5.6], [1.899, 6.135, 7.099], [9.255, 10.155, 9.784], [8.52, 4.809, 9.062], [6.496, 7.452, 13.002], [2.922, 4.879, 6.86], [5.168, 9.394, 6.224], [10.449, 7.977, 7.571], [7.551, 10.074, 12.245], [0.84, 8.941, 5.337], [6.965, 8.557, 9.323], [0.676, 1.139, 11.201], [9.092, 0.102, 12.386], [1.286, 2.638, 11.405], [6.382, 10.398, 5.791], [2.355, 1.893, 8.053], [1.339, 7.657, 11.052], [4.084, 2.355, 10.047], [4.2, 2.989, 11.539], [8.192, 1.866, 5.997], [4.982, 0.721, 13.147], [2.261, 3.598, 6.068], [1.618, 7.352, 9.483], [8.988, 4.465, 5.842], [10.153, 5.119, 11.77], [5.916, 5.57, 10.824], [3.985, 2.453, 24.238], [7.379, 1.909, 18.563], [2.696, 4.206, 24.608], [5.031, 8.629, 18.519], [1.32, 4.205, 23.138], [0.198, 9.455, 22.841], [7.977, 5.948, 22.647], [7.972, 9.45, 22.646], [1.057, 9.468, 19.135], [3.982, 9.453, 24.238], [4.33, 4.848, 19.814], [5.451, 5.954, 22.84], [5.136, 7.703, 24.659], [9.741, 2.826, 19.714], [2.724, 9.453, 22.655], [8.076, 3.337, 17.138], [1.691, 4.277, 20.842], [0.645, 4.14, 18.872], [8.445, 9.188, 16.092], [7.942, 7.702, 24.599], [8.871, 8.06, 19.75], [5.501, 9.81, 16.743], [1.319, 7.706, 23.14], [9.675, 5.67, 19.588], [2.691, 0.703, 24.609], [2.6, 9.429, 20.489], [3.947, 10.196, 19.27], [3.988, 5.953, 24.236], [6.668, 0.76, 21.058], [6.571, 4.204, 23.133], [6.814, 9.637, 18.825], [10.382, 7.706, 24.663], [5.138, 4.204, 24.66], [2.694, 7.706, 24.611], [3.858, 7.758, 20.041], [1.596, 2.333, 18.77], [9.23, 9.453, 24.23], [2.728, 5.957, 22.654], [0.2, 2.455, 22.842], [5.446, 9.455, 22.843], [1.694, 6.094, 18.968], [9.232, 2.454, 24.231], [7.64, 0.121, 17.249], [0.243, 0.947, 19.374], [5.134, 0.704, 24.662], [2.075, 6.513, 16.888], [7.94, 0.706, 24.595], [10.381, 0.704, 24.659], [0.189, 7.528, 19.343], [9.667, 0.524, 17.622], [7.943, 4.206, 24.608], [7.401, 4.702, 18.393], [6.564, 0.705, 23.13], [7.974, 2.462, 22.647], [7.718, 9.485, 20.61], [0.203, 5.956, 22.846], [10.385, 4.202, 24.661], [1.429, 7.673, 21.015], [1.317, 0.705, 23.138], [9.232, 5.952, 24.233], [3.809, 7.544, 17.164], [1.64, 6.201, 15.044], [6.566, 7.705, 23.129], [7.136, 1.684, 16.073], [2.951, 5.975, 20.584], [9.978, 3.854, 17.117], [1.608, 0.686, 20.99], [2.726, 2.451, 22.656], [7.687, 6.008, 20.07], [5.448, 2.455, 22.842], [7.912, 2.326, 20.476], [2.023, 4.52, 17.142], [7.566, 3.904, 13.438], [0.977, 4.094, 15.171], [0.38, 7.598, 17.289], [6.327, 6.953, 18.485], [4.832, 1.49, 16.545], [7.934, 6.85, 16.259], [6.384, 7.351, 14.625], [6.732, 7.675, 21.036], [6.582, 5.957, 12.337], [0.083, 9.575, 16.099], [7.102, 4.203, 20.935], [5.194, 5.125, 17.812], [7.5, 4.458, 15.578], [3.371, 2.482, 20.39], [9.149, 0.455, 20.5], [4.37, 8.658, 15.065]]}, "structure_after_r2SCAN": {"cell_angstrom": [10.5, 10.5, 30.0], "elements": "O O O O O O O O Si O Si O O O Si O Si O O Si O Si O O Si Si Si O O O Si O O O Si O Si O O O Si O O O O O O O O Si Si Si Si O Si O O O O Si O O Si O Si O Si O O O Si Si Hf O O Hf Hf O O O O Hf O O O O O Hf O Hf O O O O Hf O O Hf O Hf O Hf O O O O O O Hf O O O O Hf Hf Hf O Hf O O Hf O O O Hf O Hf O O O Hf Hf O O Hf O Hf O O O Hf O Hf O Pb Pb O O Pb Pb O O O Pb O Pb O Pb O Pb", "tags": "0010101011011011001010000001111001010101011010001010001011110011101010112121222212122121111211212112121222112222121121221121221221221121111212111111111111111111", "positions_angstrom": [[5.346, 7.885, 5.656], [6.791, 5.822, 6.057], [6.99, 0.126, 10.815], [0.037, 2.566, 6.872], [9.158, 5.429, 12.966], [3.437, 4.273, 8.291], [0.274, 3.67, 12.171], [1.665, 0.792, 5.904], [4.067, 8.839, 11.553], [4.788, 4.482, 11.326], [1.586, 2.216, 6.666], [7.086, 4.877, 9.924], [0.461, 9.008, 11.299], [2.336, 8.826, 7.402], [7.634, 10.035, 9.394], [1.642, 3.377, 10.001], [7.77, 0.373, 6.505], [4.191, 5.452, 6.033], [5.273, 6.92, 10.336], [1.474, 7.513, 7.879], [5.224, 2.219, 12.513], [8.383, 5.905, 6.326], [7.542, 0.557, 8.1], [5.347, 9.317, 7.853], [9.937, 8.491, 6.116], [5.214, 8.133, 8.967], [2.143, 9.734, 6.041], [2.723, 2.781, 12.231], [4.049, 10.35, 12.21], [5.127, 8.155, 12.608], [10.154, 10.388, 11.114], [5.153, 6.782, 8.052], [8.458, 3.424, 8.192], [4.346, 0.788, 14.618], [2.932, 2.97, 9.106], [4.232, 9.025, 9.976], [5.375, 6.476, 6.455], [7.684, 8.46, 12.429], [8.534, 5.994, 7.951], [2.717, 8.018, 11.86], [9.028, 3.075, 6.694], [6.53, 0.135, 13.349], [9.629, 4.955, 10.219], [8.937, 9.77, 6.206], [0.754, 6.351, 11.704], [9.098, 7.178, 5.58], [3.725, 9.862, 5.6], [1.899, 6.135, 7.099], [9.26, 10.172, 9.78], [8.52, 4.809, 9.062], [6.542, 7.448, 12.976], [2.922, 4.879, 6.86], [5.168, 9.394, 6.224], [10.449, 7.977, 7.571], [7.575, 10.083, 12.23], [0.84, 8.941, 5.337], [6.974, 8.562, 9.322], [0.672, 1.182, 11.208], [9.111, 0.115, 12.377], [1.292, 2.676, 11.409], [6.382, 10.398, 5.791], [2.355, 1.893, 8.053], [1.364, 7.686, 11.041], [4.078, 2.348, 10.051], [4.207, 2.996, 11.533], [8.192, 1.866, 5.997], [5.019, 0.742, 13.156], [2.261, 3.598, 6.068], [1.64, 7.366, 9.48], [8.988, 4.465, 5.842], [10.166, 5.163, 11.755], [5.919, 5.57, 10.816], [4.261, 2.451, 24.216], [7.592, 1.923, 18.536], [2.972, 4.204, 24.586], [5.236, 8.627, 18.489], [1.595, 4.203, 23.116], [0.473, 9.454, 22.82], [8.253, 5.946, 22.625], [8.247, 9.448, 22.625], [1.276, 9.458, 19.1], [4.257, 9.451, 24.217], [4.554, 4.849, 19.776], [5.726, 5.952, 22.818], [5.412, 7.701, 24.637], [9.971, 2.813, 19.693], [2.999, 9.452, 22.633], [8.265, 3.34, 17.089], [1.933, 4.27, 20.812], [0.859, 4.122, 18.857], [8.615, 9.178, 16.092], [8.217, 7.7, 24.578], [9.085, 8.066, 19.662], [5.682, 9.83, 16.722], [1.594, 7.704, 23.118], [9.901, 5.666, 19.563], [2.966, 0.702, 24.588], [2.815, 9.418, 20.461], [4.152, 10.196, 19.247], [4.263, 5.951, 24.214], [6.912, 0.758, 21.033], [6.846, 4.203, 23.111], [7.008, 9.636, 18.82], [10.658, 7.704, 24.641], [5.413, 4.202, 24.638], [2.969, 7.704, 24.589], [4.08, 7.75, 20.006], [1.81, 2.309, 18.742], [9.506, 9.451, 24.209], [3.003, 5.955, 22.632], [0.475, 2.454, 22.82], [5.722, 9.454, 22.821], [1.915, 6.092, 18.935], [9.508, 2.452, 24.21], [7.808, 0.121, 17.233], [0.457, 0.925, 19.345], [5.409, 0.703, 24.64], [2.267, 6.48, 16.843], [8.216, 0.704, 24.574], [10.656, 0.702, 24.638], [0.407, 7.518, 19.303], [9.848, 0.515, 17.613], [8.219, 4.205, 24.587], [7.632, 4.722, 18.341], [6.839, 0.703, 23.108], [8.25, 2.46, 22.626], [7.958, 9.48, 20.583], [0.478, 5.954, 22.825], [10.66, 4.201, 24.64], [1.651, 7.665, 20.987], [1.592, 0.703, 23.116], [9.507, 5.95, 24.212], [4.0, 7.524, 17.125], [1.813, 6.108, 15.021], [6.842, 7.703, 23.108], [7.296, 1.679, 16.051], [3.172, 5.973, 20.552], [10.172, 3.846, 17.091], [1.849, 0.681, 20.961], [3.001, 2.449, 22.634], [7.912, 6.015, 20.014], [5.723, 2.454, 22.82], [8.142, 2.325, 20.456], [2.23, 4.487, 17.138], [7.649, 3.903, 13.383], [1.185, 3.998, 15.182], [0.589, 7.578, 17.252], [6.522, 6.957, 18.455], [5.001, 1.511, 16.569], [8.116, 6.844, 16.155], [6.475, 7.358, 14.604], [6.987, 7.676, 21.012], [6.593, 5.952, 12.321], [0.256, 9.57, 16.076], [7.349, 4.207, 20.9], [5.394, 5.131, 17.77], [7.684, 4.439, 15.522], [3.598, 2.457, 20.328], [9.388, 0.455, 20.501], [4.496, 8.695, 15.058]]}, "run_times": ["melt and quench of 2 cells with the learned potential PET-MAD, 64 runs (160 atoms): 1,930 to 5,071 s each on 4 vCPUs (AMD EPYC, Intel Xeon).", "r²SCAN relaxation, 128 runs (160 atoms): 90 to 915 s each on 16 vCPUs (AMD EPYC, Intel Xeon).", "HSE06 single point, 4 runs (160 atoms): 415 to 471 s each on 16 vCPUs (AMD EPYC)."]}